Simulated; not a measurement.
{"property": "adsorption energy", "adsorbate": "SeEt2", "adsorbate_name": "diethylselenium", "adsorbate_formula": "C4H10Se", "surface": "α-cristobalite SiO₂(101) with 4.9 single silanols per nm²", "series": ["Adsorption of SeEt2 on the metals, nitrides and oxides that meet in selective deposition, changing the surface"], "definition": "The energy of the slab with one adsorbate, less those of the relaxed clean slab and the free adsorbate, so that a negative one means binding. It has no zero-point, thermal or spin–orbit term.", "method": "Plane-wave PAW DFT, with a dipole correction and Gaussian smearing of 0.01 eV, extrapolated to none. r²SCAN+rVV10 relaxed the slabs at a cutoff of 570 eV with the Γ point. rev-vdW-DF2, RPBE-D3, HSE06-D3 and ωB97M-V are self-consistent single points on those structures, at 510 eV (570 for ωB97M-V). D3 is the dftd3 library's, with zero damping for RPBE and Becke–Johnson damping for HSE06. The free adsorbate is in a box, at Γ, relaxed from a conformer that the learned potential OrbMol chose. The DFT code's cutoffs are the middle of a smooth edge, and its single points have its search for lower electronic states. The slab's runs have no spin, and that with the adsorbate was tested for a magnetic state.", "slab": "The slab was cut from the bulk crystal, with two sheets of tetrahedra. Its lowest layers are held at the bulk's places, and their cut bonds are capped with H. Its top was annealed with the learned potential PET-MAD-S 1.6, and r²SCAN+rVV10 then chose among several forms. Its cell has 64 O, 32 Si and 16 H, and one adsorbate on one side, which is 0.61 per nm².", "search": "The learned potential PET-MAD with D3 and another learned potential proposed poses from 240 starts and 48 further moves. DFT took a few steps in 10 trials, and went on to relax 4. The search was for the whole molecule, and didn't look for its reactions, whose products may lie much lower. Starts were put in contact, so a barrier may lie between the gas and a structure here.", "known_errors": "Against 14 measured energies of small molecules on hydroxylated silica, r²SCAN+rVV10 failed our check. It missed them by 0.51 eV on average (95% of their mean), mostly binding too strongly, and changes between like cases by 0.30 eV (326%). The other methods' errors in the energies were 83% in rev-vdW-DF2, 78% in RPBE-D3, 101% in HSE06-D3 and 93% in ωB97M-V. All but one of those cases set a powder against the best site of a small patch of glass, which has deep hollows and strained Si. They leave out additions across a Si–O bond, by a rule made after the first results. On quartz, the one crystal, r²SCAN+rVV10's error was 5%. None of those adsorbates had Se. In 76 adsorptions of molecules on silicon and, less often, its oxide and nitride, mostly weak ones, the mean differences from our values corrected to CCSD(T) were 8% (0.05 eV) for r²SCAN+rVV10, 10% for rev-vdW-DF2, 12% for ωB97M-V, 15% for RPBE-D3 and 17% for HSE06-D3. In 70 random cases, two searches that were at least as thorough as this one differed by over 0.05 eV in five (by up to 1.2 eV, or about 50%), and in a sixth only one of them found a minimum with the molecule whole. So a lower structure is missed in a few per cent or more. In 25 cases, 1.3 to 2 times the area moved the energy by 0.02 eV on average (1%), and 0.19 at most. In 27 cases on nine crystalline faces, a slab half as thick again moved it by 0.01 eV on average (1%) and 0.08 at most, but on rutile TiO₂(110) the thickness moved it by up to 0.3 eV (12%).", "adsorption_energy_eV": {"r²SCAN+rVV10": -0.74, "rev-vdW-DF2": -0.69, "RPBE-D3": -0.7, "HSE06-D3": -0.82, "ωB97M-V": -0.7}, "agreement": "The 5 functionals agree on the sign. They span 0.13 eV, or 18% of r²SCAN+rVV10's value.", "log10_of_the_desorption_rate_per_s": {"about": "Only an estimate, which takes the binding energy for the barrier. Its prefactor of 1e16 per second is assumed, and could be off by two or three powers of ten. Each 0.1 eV of error in the energy is about another, and r²SCAN+rVV10 mostly binds too strongly, so the true rate is probably higher, and may lie outside the range. A reaction may come first.", "150 °C": {"r²SCAN+rVV10": 7, "range_over_the_functionals": [6, 8]}, "300 °C": {"r²SCAN+rVV10": 9, "range_over_the_functionals": [9, 10]}}, "in_r²SCAN+rVV10": {"geometry": {"about": "A bond here is a distance within 0.4 Å of the sum of two covalent radii, or 0.3 Å with H.", "binding": "No atom of it is within bonding distance of the surface. It accepts 1 hydrogen bond.", "hydrogen_bonds_ang": [{"surface O–H···Se": 2.26}], "height_of_its_lowest_C_over_the_outermost_O_ang": 1.29, "largest_move_in_the_slab_but_for_H_ang": {"O": 0.36}, "shortest_distance_to_its_periodic_images_ang": 6.57}, "parts_of_the_energy_eV": {"straining_the_slab": 0.11, "straining_the_adsorbate": 0.02, "joining_the_two_in_those_shapes": -0.87}, "rVV10's_term_within_the_whole_eV": -0.29, "bader_charges_e": {"net_on_the_adsorbate's_atoms": 0.09, "at_its_closest_bonds_before_and_after": {"surface H (which had bonds to 1 O)": [0.62, 0.59], "adsorbate Se (which had bonds to 2 C)": [0.12, 0.1]}}, "dipole_of_the_free_adsorbate_debye": 1.65, "shift_of_the_vacuum_level_on_adsorption_eV": -0.15, "other_relaxed_structures": [{"binding": "No atom of it is within bonding distance of the surface, and it has no ordinary hydrogen bond.", "energy_from_the_same_zero_eV": -0.55}], "structure": {"about": "In Å, from the slab's nearest atom, with z along the outward normal.", "cell_ang": [[12.857, 0.0, 0.0], [-2.052, 12.692, 0.0], [0.0, 0.0, 29.0]], "adsorbate": ["Se -1.10 -0.90 1.75", "C -2.35 1.65 1.98", "C -2.66 0.26 1.46", "H -2.12 1.65 3.05", "H -1.49 2.09 1.46", "H -3.21 2.31 1.82", "H -2.87 0.26 0.40", "H -3.50 -0.18 1.99", "C -2.84 -3.24 1.70", "C -1.78 -2.53 0.88", "H -3.14 -4.15 1.19", "H -2.47 -3.51 2.68", "H -3.73 -2.62 1.82", "H -2.14 -2.23 -0.11", "H -0.90 -3.15 0.74"], "nearest_atoms_of_the_slab": ["H 0.00 0.00 0.00", "H -2.30 3.50 -0.45", "H -5.16 -3.54 -0.34", "H -4.03 -6.00 -0.44", "O -3.80 -0.89 -1.76", "H 0.38 2.83 -0.33", "O -1.71 -5.80 -0.43", "O -0.10 -4.08 -1.77", "O -5.39 -2.61 -0.43", "O -3.21 3.54 -0.77", "O -0.01 3.71 -0.44", "O -2.69 -4.21 -2.21", "O -2.64 1.45 -2.32", "O -1.31 -0.75 -2.56", "Si -2.78 -0.11 -2.74", "O -4.93 -5.94 -0.79", "O 0.38 0.44 -0.80", "Si -1.37 -5.08 -1.86", "H -1.36 -6.69 -0.30", "Si -5.09 -1.88 -1.85", "Si 0.21 -0.32 -2.22", "Si -3.45 2.84 -2.23", "O 1.04 -1.71 -2.26"]}}, "orbital_levels_from_the_vacuum_eV": {"about": "A thin slab's edges differ from a thick crystal's, and may be those of either face. An empty level within 1.2 eV of the vacuum is left out.", "r²SCAN+rVV10": {"clean_slab_over_the_whole_zone": {"highest_filled": -8.31, "lowest_empty": -1.59}, "free_adsorbate": {"highest_filled": -5.04}, "with_the_adsorbate_on_the_mesh": {"highest_filled": -5.86, "lowest_empty": -1.43, "shares_of_those_on_the_adsorbate": [0.84, 0.08]}}, "HSE06": {"clean_slab_over_the_whole_zone": {"highest_filled": -9.17, "lowest_empty": -1.4}, "free_adsorbate": {"highest_filled": -5.58}, "with_the_adsorbate_on_the_mesh": {"highest_filled": -6.36, "lowest_empty": -1.22, "shares_of_those_on_the_adsorbate": [0.84, 0.13]}}}, "runs_below": "They are those on the slab with its adsorbate, and any that ran out of memory. The references' had like inputs, and are left out with their warnings. The first steps were stopped after six on purpose, which the DFT code can call a failure.", "run_times": ["relaxations with a learned potential, and not DFT (127 atoms): 35 s on one shared H100.", "search for poses with the learned potential PET-MAD-S 1.6.0 and D3 (127 atoms): 1,517 s on 16 vCPUs (AMD EPYC).", "r²SCAN+rVV10 first steps from several poses in the DFT code, 3 runs (127 atoms): 282 to 568 s each on 8 vCPUs (AMD EPYC).", "r²SCAN+rVV10 relaxation, 4 runs (127 atoms): 44 to 385 s each on 8 vCPUs (AMD EPYC, Intel Xeon).", "run in the DFT code that needed more memory, 3 runs: 131 to 194 s each on 8 vCPUs (AMD EPYC).", "r²SCAN+rVV10 single point, 3 runs (127 atoms): 74 to 104 s each on 16 vCPUs (AMD EPYC).", "rev-vdW-DF2 and RPBE single points (127 atoms): 61 s on 8 vCPUs (AMD EPYC).", "HSE06 single point (127 atoms): 12 s on one H200.", "ωB97M-V single point (127 atoms): 20 s on one H200."]}